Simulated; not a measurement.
{"formula": "Ge2SiAs3", "space_group": "C2/m", "property": "point defect", "of": {"defect": "Te on As's site", "site": ["As", "4i", 0.3428, 0, 0.9547]}, "method": {"name": "HSE06 supercell at one k-point, with the atoms held where r²SCAN+rVV10 left them after a search in PBEsol, and corrected for its size", "program": "VASP 6.6.1, with our DFT code for the band gap and the permittivities, and pydefect 0.10.1 for the correction"}, "notes": ["Charges from +1 to −3 were calculated, in a supercell of 48 atoms whose images lie 9.8 Å apart. There, at one mean-value k-point, away from Γ, VASP relaxed 24 defect structures with PBEsol, and then, with r²SCAN+rVV10, the best at each charge that the defect held. A relaxation stops, often at its first step in the second functional, once it is predicted to gain under 4 meV more in the first or 8 meV in the second, and that gain is counted. One that runs out of steps may have up to 50 meV left. The size correction (after Kumagai and Oba) uses a static permittivity of 10.0 to 13.4 by axis. Of three sites it is on the one that is lowest at a charge of +1, by 0.02 and 0.08 eV in PBEsol. Its other charges were started only there, and on another site its levels may differ.", "Only the nearest neighbours are listed, so longer bonds may be left out.", "A shallow level's depth isn't the hybrid's own, since the model takes its mass and permittivity from the study in r²SCAN."], "caution": "The crystal's structure or ground state is in some doubt; see the notes after the results.", "values": {"host_band_gap_eV": 1.1, "stable_charges": [1, 0], "transition_levels": [{"charges": "+1/0", "above_valence_band_eV": 1.06, "below_conduction_band_eV": 0.04, "kind": "shallow donor"}]}, "structure": {"cell": {"a": 16.115, "b": 3.741, "c": 9.607, "beta": 104.11}, "sites": [["Ge", "4i", 0.0685, 0, 0.0895], ["Ge", "4i", 0.2598, 0, 0.7049], ["Si", "4i", 0.371, 0, 0.5799], ["As", "4i", 0.0385, 0, 0.3313], ["As", "4i", 0.3406, 0, 0.3256], ["As", "4i", 0.3428, 0, 0.9547]], "relaxed_in": "r²SCAN+rVV10", "starting_structure": "a calculated one, made by putting other elements into a structure from the Materials Project or the Crystallography Open Database and relaxing it with the learned potential PET-OMat"}, "ground_state": {"method": "r²SCAN+rVV10", "program": "our DFT code", "energy_above_hull_meV_per_atom": 4, "magnetic_order": "none"}, "notes_on_the_results": {"notes": ["VASP then ran HSE06 on three of the defect's structures and on the perfect cell, with the atoms held. Those are the states that were stable in r²SCAN or might become so, and the hybrid hasn't tested any other charge. The valence-band top is the perfect cell's highest level, moved by r²SCAN's step from its k-point to the true top, and the gap of 1.1 eV is HSE06's by our DFT code.", "As the Fermi level rises through the gap, the defect's charge goes from +1 to 0. (+1/0) is shallow: no deeper state of its electron was found, and a hydrogen-like model with a calculated band mass of 0.4 free-electron masses binds it by roughly 0.038 eV. No negative state was found to be stable in the gap (though the crossing (+1/−1) lies only 0.09 eV inside the conduction band).", "Counting from the valence-band top, the study from r²SCAN+rVV10's energies, in the same gap, has (+1/−1) at 1.06 eV.", "At a charge of +1, it has 3 Ge at 2.66 Å, where As had 3 Ge at 2.45 Å.", "The remaining notes are on the crystal's structure and ground state.", "At its size, the gap in r²SCAN+rVV10 is typically 20 to 40% too narrow, by our tests, and can be under half the real one."], "on_the_method": {"known_error": "Twenty donors' levels were 0.13 eV from measured ones on average, but the eight deeper than 0.1 eV were 0.3 off and the worst 1.2."}}, "run_times": {"this_property": ["Our DFT code, r²SCAN single point, 2 runs (12 atoms): 9 s (36 k-points) and 20 s (144 k-points) on 4 vCPUs (AMD EPYC).", "Our DFT code, r²SCAN single point with band energies (12 atoms, 96 k-points, bands at 140 k-points): 13 s on 16 vCPUs (AMD EPYC).", "Our DFT code, r²SCAN single point with band energies, 2 runs (12 atoms, 96 k-points): 17 s (bands at 14 k-points) and 18 s (bands at 15 k-points) on 4 vCPUs (AMD EPYC).", "Our DFT code, HSE06 single point with band energies (12 atoms, 60 k-points, bands at 6 k-points): 4.5 min on 16 vCPUs (Intel Xeon).", "Our DFT code, r²SCAN single point with band energies (12 atoms, 81 k-points, bands at 4 k-points): 16 s on 4 vCPUs (Intel Xeon).", "Our DFT code, r²SCAN DFPT Γ-point phonons, permittivity and Born charges with their ground state (12 atoms, 96 k-points, 432-point k-mesh for the density and further k-points of its own for the field's response): 5.2 min on 16 vCPUs (Intel Xeon).", "pydefect, finite-size charge corrections, 29 runs: 2 to 4 s each on 4 vCPUs, summing to 81 s.", "Its runs, timed or not, include those on the perfect crystal, and the semilocal search for the defect's structures."]}}